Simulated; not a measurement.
{"formula": "Na4CuTeO6", "space_group": "C2/c", "property": "magnetic ground state among collinear orders", "method": {"name": "r²SCAN+U (U = 3 eV on Cu)", "program": "dft", "known_error": "It can choose the wrong order, or give one to a crystal that really has none, and on three antiferromagnets of divalent Cu in our tests, r²SCAN with a U made the strongest coupling 1.3 to 1.9 times the measured one. Its competing phases and elements may have used any of our builds. Put on one zero, their energies agreed within 0.13 meV per atom in nine of ten, but about one magnetic run in fifty ended in another state."}, "notes": ["The moments are spins alone, and a site's is that within a sphere whose radius is about 0.4 of its atom's shortest bond.", "A label such as O1 counts that element's sites, in the structure's order.", "The values with spin–orbit coupling rest on a further run, with no atom moved and the spins started along c. All the others leave it out.", "In our tests on ten oxides and oxychlorides of divalent Cu, the gap in r²SCAN with a U missed measured ones by 0.4 eV on average, and was from 1.0 too narrow to 0.4 too wide."], "caution": "Some of these results are doubtful; see the notes after them.", "structure": {"cell": {"a": 5.651, "b": 9.897, "c": 10.443, "beta": 104.72}, "sites": [["Na", "4e", 0, 0.224, 0.25], ["Na", "4e", 0, 0.5631, 0.25], ["Na", "8f", 0.2427, 0.413, 0.501], ["Cu", "4c", 0.25, 0.25, 0], ["Te", "4e", 0, 0.895, 0.25], ["O", "8f", 0.0744, 0.2464, 0.6299], ["O", "8f", 0.1076, 0.0298, 0.1498], ["O", "8f", 0.1715, 0.3803, 0.1264]], "relaxed_in": "r²SCAN+U (U = 3 eV on Cu)", "starting_structure": "a calculated one from the Open Quantum Materials Database"}, "values": {"magnetic_order": "ferromagnetic", "kind_of_order_is_decided_in_this_method": false, "net_moment_μB_per_formula_unit": 1.0, "magnetisation_T": 0.083, "site_moments_μB": {"Cu": 0.66, "O1": 0.08, "O3": 0.09}, "with_spin_orbit": {"sizes_of_spin_moments_μB": {"Cu": 0.66}, "net_spin_moment_μB_per_formula_unit": 1.0}, "without_it_on_the_same_k_points": {"sizes_of_spin_moments_μB": {"Cu": 0.66}, "net_spin_moment_μB_per_formula_unit": 1.0}, "list_of_orders": [{"order": "spins opposed in all of the Cu–Cu pairs at 5.27 Å, none at 5.65 Å and all at 5.70 Å", "energy_meV_per_magnetic_atom": -0.2}, {"order": "spins opposed in half of the Cu–Cu pairs at 5.27 Å, none at 5.65 Å and all at 5.70 Å", "energy_meV_per_magnetic_atom": -0.1}, {"order": "spins opposed in half of the Cu–Cu pairs at 5.27 Å, all at 5.65 Å and half at 5.70 Å", "energy_meV_per_magnetic_atom": -0.1}, {"order": "spins opposed in none of the Cu–Cu pairs at 5.27 Å, all at 5.65 Å and half at 5.70 Å", "energy_meV_per_magnetic_atom": -0.1}, {"order": "parallel spins", "energy_meV_per_magnetic_atom": 0}]}, "ground_state": {"method": "r²SCAN+U", "program": "dft", "energy_above_hull_meV_per_atom": 0}, "notes_on_the_results": {"notes": ["By their coarse meshes of k-points, the list's energies can be several meV off.", "The lowest orders that were compared lie within 1 meV per magnetic atom of each other, so in this method the crystal would order only below about 10 K, if at all, unless other pairs of spins couple more strongly.", "The magnetic order is undecided, since the lowest states are too close to rank with confidence. One of them has opposed spins and no net moment, and the values are for another.", "This is the lowest state found from ten collinear starts. The list's distances and energies, per Cu, are from rougher runs with fewer k-points, on the structure relaxed from parallel spins. The differences below zero are too small for those runs to tell, and the lowest had no final run. The gap depends on the order: in r²SCAN+U and on the same k-points, another state, with opposed spins and no net moment, has a gap that is 0.10 eV wider. The list leaves out further states, from 0.0 up.", "The electrons with a U may settle in several states, and this is the lowest that a search found in this cell."]}}